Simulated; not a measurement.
{"formula": "HfO2", "space_group": "Pnma", "property": "point defect", "of": {"defect": "Ta on Hf's site"}, "method": {"name": "HSE06 supercell at one k-point, with the atoms held where r²SCAN left them after a search in PBEsol, and corrected for its size", "program": "VASP 6.6.1, with our DFT code for the band gap and the permittivities, and pydefect 0.10.1 for the correction"}, "notes": ["Charges from +1 to −1 were calculated, in a supercell of 96 atoms whose images lie 10.8 Å apart. There, at one mean-value k-point, away from Γ, VASP relaxed twelve defect structures with PBEsol, and then, with r²SCAN, the best at each charge that the defect held. A relaxation stops, often at its first step in the second functional, once it is predicted to gain under 4 meV more in the first or 8 meV in the second, and that gain is counted. One that runs out of steps may have up to 50 meV left. The size correction (after Kumagai and Oba) uses a static permittivity of 25 to 27 by axis.", "Where Ta has a partly filled d or f shell, its levels are less sure, since its structures and spins come from semilocal functionals, and a hybrid too can misplace such a shell.", "Each charge's spin was chosen at a k-point that splits degenerate levels, and in PBEsol unless another came close there, so a higher one may be the true one. Only the nearest neighbours are listed, so longer bonds may be left out.", "Spin–orbit coupling is left out, though it is strong in the 5d shell of Ta, so any level or spin that involves that shell is less sure.", "The remaining notes are on the crystal's structure and ground state.", "The gap in r²SCAN is typically 20 to 30% too narrow, by our tests."], "caution": "Some of these results are doubtful; see the notes after them.", "structure": {"cell": {"a": 5.541, "b": 3.317, "c": 6.468}, "sites": [["Hf", "4c", 0.2479, 0.25, 0.109], ["O", "4c", 0.3602, 0.25, 0.4244], ["O", "4c", 0.4775, 0.25, 0.8404]], "relaxed_in": "r²SCAN", "starting_structure": "a calculated one from the Materials Project"}, "values": {"host_band_gap_eV": 4.98, "stable_charges": [1, 0, -1], "transition_levels": [{"charges": "+1/0", "above_valence_band_eV": 4.36, "below_conduction_band_eV": 0.62}, {"charges": "0/-1", "above_valence_band_eV": 4.81, "below_conduction_band_eV": 0.17}]}, "ground_state": {"method": "r²SCAN", "program": "our DFT code", "energy_above_hull_meV_per_atom": 116, "magnetic_order": "none"}, "notes_on_the_results": {"notes": ["VASP then ran HSE06 on four of the defect's structures and on the perfect cell, with the atoms held. Those are the states that were stable in r²SCAN or might become so, with any other spin that lay lowest in PBEsol but that neither of the two could hold, and the hybrid hasn't tested any other charge. The valence-band top is the perfect cell's highest level, moved by r²SCAN's step from its k-point to the true top, and the gap of 5.0 eV is HSE06's by our DFT code. These values leave out spin–orbit coupling, which narrows the ground state's gap by 0.05 eV.", "As the Fermi level rises through the gap, the defect's charge goes from +1 to 0, then −1. (+1/0) lies 4.36 eV above the valence-band top and 0.62 eV below the conduction-band bottom. (0/−1) lies 4.81 eV above the valence-band top and 0.17 eV below the conduction-band bottom.", "Counting from the valence-band top, the study from r²SCAN's energies, in the same gap, has (+1/0) at 4.18 eV; (0/−1) unsettled at 4.94 eV. That study's energy at a charge of 0 isn't plain r²SCAN's, whose self-interaction tends to spread a carrier. The trapped electron's energy is taken from its orbital, as calculated in the same structure without that carrier.", "At a charge of +1, it has 9 O at 2.08 to 2.52 Å, where Hf had 9 O at 2.13 to 2.56 Å. At a charge of 0, with one unpaired electron and 83% of the atoms' spin on one Ta, it has 8 O at 2.03 to 2.66 Å, where Hf had 9 O at 2.13 to 2.56 Å (of which 1 O is now 2.91 Å away). At a charge of −1, with two unpaired electrons and 74% of the atoms' spin on one Ta, it has 7 O at 2.04 to 2.23 Å, where Hf had 9 O at 2.13 to 2.56 Å (of which 2 O are now 2.92 Å away).", "With self-interaction taken out, the study in r²SCAN traps an electron 0.80 eV from the conduction-band bottom, at a charge of 0. Methods can differ by half an eV or more on such a carrier, even on one structure.", "In r²SCAN another spin lay about as low at a charge of −1. The hybrid may not have been run with that spin, so such a charge may be more stable than it seems here.", "HSE06 often makes so wide a gap too narrow, by a few tenths of an eV or, in the widest, by over 2 eV, so levels may lie further from one edge or both than is given, and one just inside the true gap may be missed.", "The remaining notes are on the crystal's structure and ground state.", "The crystal lies 116 meV per atom above another structure of this formula, a measured one (COD 1528988) in space group P2_1/c."], "on_the_method": {"known_error": "Twenty donors' levels were 0.13 eV from measured ones on average, but the eight deeper than 0.1 eV were 0.3 off and the worst 1.2."}}, "run_times": {"this_property": ["Our DFT code, r²SCAN single point (12 atoms, 72 k-points): 4 s on 4 vCPUs (Intel Xeon 6975P-C).", "Our DFT code, HSE06 single point (12 atoms, 54 k-points): 21 s on 16 vCPUs (AMD EPYC).", "Our DFT code, r²SCAN single point with band energies (12 atoms, 250 k-points, bands at 4 k-points): 8 s on 4 vCPUs (AMD EPYC 9R45).", "Our DFT code, r²SCAN DFPT Γ-point phonons, permittivity and Born charges with their ground state (12 atoms, 72 k-points, further k-points of its own for the field's response): 21 s on 16 vCPUs (AMD EPYC).", "pydefect, finite-size charge corrections, 21 runs: 2 to 4 s each on 4 vCPUs, summing to 47 s.", "Its runs, timed or not, include those on the perfect crystal, and the semilocal search for the defect's structures."]}}